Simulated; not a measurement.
{"formula": "Cs2Mn(SO4)2·6H2O", "space_group": "P2_1/c", "property": "Bader charges", "method": {"name": "r²SCAN+U (U = 1.7 eV on Mn), with Bader's analysis of the density", "program": "our DFT code", "known_error": "In our tests on over 100 crystals, our DFT code's and VASP's mean charges of an element differed by 0.01 e in the median, and by about 0.3 e at most, in perchlorates, where our DFT code's match a calculation with all the electrons."}, "notes": ["Sites are numbered by element in the order of the structure's list, and are given only where an element's atoms differ by 0.05 e or more.", "A Bader charge is not an oxidation state: in a salt it's usually smaller, and in an alloy it also counts how the atoms share the space.", "Our own script averages the atoms' charges, and gives any maximum of the density on a bond between two like atoms of a non-metal or metalloid to those atoms.", "The remaining notes are on the crystal's structure and ground state.", "In our tests on oxides of divalent Mn or Ni, the gap in r²SCAN with a U was mostly too narrow, by up to 1.8 eV.", "r²SCAN+U can choose the wrong magnetic order, or give one to a crystal that really has none."], "caution": "The crystal's structure or ground state is in some doubt; see the notes after the results.", "structure": {"cell": {"a": 6.389, "b": 12.954, "c": 9.385, "beta": 107.09}, "sites": [["Cs", "4e", 0.3546, 0.1439, 0.6327], ["Mn", "2a", 0, 0, 0], ["H", "4e", 0.025, 0.6869, 0.6576], ["H", "4e", 0.0796, 0.6012, 0.7814], ["H", "4e", 0.0897, 0.1314, 0.2425], ["H", "4e", 0.3209, 0.1026, 0.2188], ["H", "4e", 0.3182, 0.6439, 0.5206], ["H", "4e", 0.3444, 0.5659, 0.4015], ["S", "4e", 0.2615, 0.6442, 0.1023], ["O", "4e", 0.0008, 0.1139, 0.8237], ["O", "4e", 0.0614, 0.681, 0.1374], ["O", "4e", 0.1647, 0.1148, 0.1682], ["O", "4e", 0.2012, 0.5783, 0.968], ["O", "4e", 0.3041, 0.5702, 0.4944], ["O", "4e", 0.3983, 0.5825, 0.2299], ["O", "4e", 0.3917, 0.7339, 0.0797]], "relaxed_in": "r²SCAN+U (U = 1.7 eV on Mn)", "starting_structure": "a measured one from the Crystallography Open Database"}, "values": {"mean_charges_e": {"Cs": 0.92, "Mn": 1.62, "H": 0.64, "S": 4.06, "O": -1.38}, "charges_of_unlike_sites_e": {"O1": -1.3, "O2": -1.44, "O3": -1.29, "O4": -1.44, "O5": -1.29, "O6": -1.43, "O7": -1.45}, "mean_basin_volumes_Å3": {"Cs": 36.8, "Mn": 10.3, "H": 1.7, "S": 3.6, "O": 18.2}}, "ground_state": {"method": "r²SCAN+U", "program": "our DFT code", "energy_above_hull_meV_per_atom": 0, "magnetic_order": "ferromagnetic", "kind_of_order_is_decided_in_this_method": false}, "notes_on_the_results": {"notes": ["The remaining notes are on the crystal's structure and ground state.", "The magnetic order is undecided, since the lowest states are too close to rank with confidence.", "The gap depends on the order: in r²SCAN+U and on the same k-points, another state, with opposed spins and no net moment, has a gap that is 0.07 eV wider."]}, "run_times": {"this_property": ["Our DFT code, r²SCAN+U single point with Bader charges (62 atoms, 63 k-points, spin-polarised): 1.7 min on 16 vCPUs (AMD EPYC)."]}}